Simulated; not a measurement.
{"formula": "Ba2MgRh4Sb3", "space_group": "P-4m2", "property": "electric field gradients and quadrupole couplings", "method": {"name": "r²SCAN", "program": "dft", "known_error": "In our tests on 74 crystals, none a known magnet or with a U, 83 quadrupole couplings lay typically 10% from the measured ones, but small ones can be far off, and in four salts with nearly degenerate d orbitals Fe's Mössbauer splittings were mostly 1.6 to 3 times too large."}, "notes": ["The gradients are for atoms at rest. Vzz is the tensor's principal value of largest size. A coupling is the size of eQVzz/h, for the isotope's tabulated quadrupole moment Q (Stone, IAEA, INDC(NDS)-0833, 2021). A site's number counts its element's sites in the structure's order.", "Spin–orbit coupling is left out, which can move the gradients at and beside Sb. In our tests it moved some heavy elements' by next to nothing, and Bi's in Bi₂Se₃ by over half.", "The gradients are those of the magnetic state, whose order, uneven filling of the orbitals or slight distortion can give a site a gradient or an asymmetry that the structure's symmetry forbids. Where it makes a site's atoms differ, the largest is given. An NQR line leaves out the hyperfine field of that order, which would split it.", "The remaining notes are on the crystal's structure and ground state.", "The magnetic orders were compared without spin–orbit coupling, which is strong on Rh, and can change which is lowest."], "caution": "Some of these results are doubtful; see the notes after them.", "values": {"sites": {"Ba": {"Vzz_1e21_V_per_m2": -3.39, "asymmetry": 0.28, "isotope": "137Ba", "quadrupole_coupling_size_MHz": 19.4, "highest_NQR_line_MHz": 9.81}, "Mg": {"Vzz_1e21_V_per_m2": 0.86, "asymmetry": 0.0, "isotope": "25Mg", "quadrupole_coupling_size_MHz": 4.15, "highest_NQR_line_MHz": 1.25}, "Rh1": {"Vzz_1e21_V_per_m2": -2.18, "asymmetry": 0.0}, "Rh2": {"Vzz_1e21_V_per_m2": -1.06, "asymmetry": 0.0}, "Rh3": {"Vzz_1e21_V_per_m2": 9.18, "asymmetry": 0.25}, "Sb1": {"Vzz_1e21_V_per_m2": -9.48, "asymmetry": 0.0, "Vzz_axis": "along c", "isotope": "121Sb", "quadrupole_coupling_size_MHz": 124, "highest_NQR_line_MHz": 37.3}, "Sb2": {"Vzz_1e21_V_per_m2": -2.62, "asymmetry": 0.88, "Vzz_axis": "along c (towards a neighbouring Rh)", "isotope": "121Sb", "quadrupole_coupling_size_MHz": 34.5, "highest_NQR_line_MHz": 9.3}}}, "structure": {"cell": {"a": 4.556, "c": 10.964}, "sites": [["Ba", "2g", 0, 0.5, 0.2497], ["Mg", "1a", 0, 0, 0], ["Rh", "1c", 0.5, 0.5, 0.5], ["Rh", "1d", 0, 0, 0.5], ["Rh", "2g", 0, 0.5, 0.8714], ["Sb", "1b", 0.5, 0.5, 0], ["Sb", "2g", 0, 0.5, 0.6252]], "relaxed_in": "r²SCAN", "starting_structure": "a calculated one from the Alexandria database"}, "ground_state": {"method": "r²SCAN", "program": "dft", "energy_above_hull_meV_per_atom": 79, "magnetic_order": "ferromagnetic", "kind_of_order_is_decided_in_this_method": false}, "notes_on_the_results": {"notes": ["By Löwdin's projections, Sb1's p orbital along the axis of Vzz holds 1.20 electrons, and the two across it 1.20 each on average; Sb2's p orbital along the axis of Vzz holds 1.14 electrons, and the two across it 1.12 each on average. These counts move charge from anions to cations, so they compare only between sites with like neighbours, and to about 0.03 electron. In our tests an imbalance of under 0.2 electron followed the gradient poorly.", "At Ba, Mg, Rh1, Rh2 and Rh3, a coarser mesh of k-points may change the gradient by up to a quarter, or by 0.04 × 10²¹ V/m² where it is small.", "Where the asymmetry is near 1, Vzz's sign and axis say little.", "The remaining notes are on the crystal's structure and ground state.", "The magnetic order is undecided, since the lowest states are too close to rank with confidence. DFT often gives a metal weak moments that the real one lacks, so this one's may not be real."]}, "run_times": {"this_property": ["r²SCAN single point with electric field gradients, 2 runs (10 atoms, spin-polarised): 64 s (784 k-points) and 1.9 min (1,690 k-points) on 16 vCPUs (AMD EPYC).", "r²SCAN single point (10 atoms, 512 k-points, spin-polarised): 70 s on 16 vCPUs (AMD EPYC).", "Together these used 66 vCPU-minutes."]}}